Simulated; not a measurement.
{"formula": "BaPtS3", "space_group": "P6_3/mmc", "property": "Bader charges", "method": {"name": "r²SCAN, with Bader's analysis of the density", "program": "our DFT code", "known_error": "In our tests on over 100 crystals, our DFT code's and VASP's mean charges of an element differed by 0.01 e in the median, and by about 0.3 e at most, in perchlorates, where our DFT code's match a calculation with all the electrons."}, "notes": ["A Bader charge is not an oxidation state: in a salt it's usually smaller, and in an alloy it also counts how the atoms share the space.", "Our own script averages the atoms' charges, and gives any maximum of the density on a bond between two like atoms of a non-metal or metalloid to those atoms.", "The values leave out spin–orbit coupling."], "structure": {"cell": {"a": 6.68, "c": 6.171}, "sites": [["Ba", "2c", "1/3", "2/3", 0.25], ["Pt", "2a", 0, 0, 0], ["S", "6h", 0.8412, 0.6824, 0.25]], "relaxed_in": "r²SCAN", "starting_structure": "a calculated one from the Open Quantum Materials Database"}, "values": {"mean_charges_e": {"Ba": 1.57, "Pt": 0.53, "S": -0.7}, "mean_basin_volumes_Å3": {"Ba": 27.6, "Pt": 15.5, "S": 25.3}}, "ground_state": {"method": "r²SCAN", "program": "our DFT code", "energy_above_hull_meV_per_atom": 63, "magnetic_order": "none"}, "notes_on_the_results": {"notes": ["The remaining notes are on the crystal's structure and ground state.", "At its size, the gap in r²SCAN is typically 20 to 40% too narrow, by our tests, and can be under half the real one."]}, "run_times": {"this_property": ["Our DFT code, r²SCAN single point with Bader charges (10 atoms, 6×6×6 k-mesh): 15 s on 4 vCPUs (AMD EPYC)."]}}